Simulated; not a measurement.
{"formula": "MgCd5P2Cl6", "space_group": "P-3m1", "property": "Bader charges", "method": {"name": "r²SCAN+rVV10, with Bader's analysis of the density", "program": "our DFT code", "known_error": "In our tests on over 100 crystals, our DFT code's and VASP's mean charges of an element differed by 0.01 e in the median, and by about 0.3 e at most, in perchlorates, where our DFT code's match a calculation with all the electrons."}, "notes": ["Sites are numbered by element in the order of the structure's list, and are given only where an element's atoms differ by 0.05 e or more.", "A Bader charge is not an oxidation state: in a salt it's usually smaller, and in an alloy it also counts how the atoms share the space.", "Our own script averages the atoms' charges, and gives any maximum of the density on a bond between two like atoms of a non-metal or metalloid to those atoms.", "The remaining notes are on the crystal's structure and ground state.", "The gap in r²SCAN+rVV10 is typically 20 to 30% too narrow, by our tests."], "values": {"mean_charges_e": {"Mg": 1.75, "Cd": 0.85, "P": -0.73, "Cl": -0.75}, "charges_of_unlike_sites_e": {"Cd1": 0.97, "Cd2": 0.76}, "mean_basin_volumes_Å3": {"Mg": 5.8, "Cd": 21.0, "P": 26.1, "Cl": 29.8}}, "structure": {"cell": {"a": 7.522, "c": 7.109}, "sites": [["Mg", "1a", 0, 0, 0], ["Cd", "2d", "1/3", "2/3", 0.0035], ["Cd", "3f", 0.5, 0, 0.5], ["P", "2d", "1/3", "2/3", 0.348], ["Cl", "6i", 0.1641, 0.8359, 0.8072]], "relaxed_in": "r²SCAN+rVV10", "starting_structure": "a calculated one, made by putting other elements into a structure from the Materials Project or the Crystallography Open Database and relaxing it with the learned potential PET-OMat"}, "ground_state": {"method": "r²SCAN+rVV10", "program": "our DFT code", "energy_above_hull_meV_per_atom": 13, "magnetic_order": "none"}, "run_times": {"this_property": ["Our DFT code, r²SCAN+rVV10 single point with Bader charges (14 atoms, 150 k-points): 40 s on 4 vCPUs (Intel Xeon)."]}}